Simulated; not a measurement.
{"formula": "CuInS2", "space_group": "I-42d", "property": "an insulator's optical gap, which is its quasiparticle gap less the exciton's binding", "method": {"name": "G₀W₀ with the Wannier–Mott model, starting from the crystal as relaxed in r²SCAN", "program": "dft", "as_run": ["Optical gap by G₀W₀, with the Wannier–Mott model in place of the Bethe–Salpeter equation, in the DFT code, from r²SCAN's states on its structure from r²SCAN. Spin–orbit coupling, phonons and the ions' screening are left out."], "by_quantity": ["optical gap: G₀W₀ and the Wannier–Mott model, for the lowest exciton, which may be dark or indirect; with the binding by the Wannier–Mott model"], "in_general": "The lowest singlet exciton's binding energy is taken off G₀W₀'s gap from r²SCAN. Spin–orbit coupling, phonons and the ions' screening are left out. The result missed 45 measured optical gaps above 3 eV by 0.4 eV on average, against HSE06's 0.8. It averaged 0.3 eV too low above 5 eV. Those tests extrapolated the basis, where this calculation takes the DFT code's correction for it, and their errors needn't hold where compact d or f levels form a band edge. The DFT code calculates the quasiparticle levels and solves the equation. Our own scripts extrapolate both in k-points, apply the DFT code's correction for the incomplete basis, subtract the binding from the gap, and use the Wannier–Mott formula for an exciton that is too wide.", "caveats": ["No parameter was fitted to measurement, but r²SCAN is G₀W₀'s usual start here because it came nearest to measured gaps in tests, which may have included this crystal."]}, "notes": ["Optical gap by G₀W₀, with the Wannier–Mott model in place of the Bethe–Salpeter equation, in the DFT code, from r²SCAN's states on its structure from r²SCAN. Spin–orbit coupling, phonons and the ions' screening are left out."], "caution": "Some of these results are doubtful; see the notes after them.", "structure": {"cell": {"a": 5.521, "c": 11.132}, "sites": [["Cu", "4a", 0, 0, 0], ["In", "4b", 0, 0, 0.5], ["S", "8d", 0.2217, 0.25, 0.125]], "relaxed_in": "r²SCAN", "starting_structure": "a measured one from the Crystallography Open Database"}, "values": {"optical_gap_by_G₀W₀_and_the_Wannier–Mott_model_in_eV": "0.99 (with the binding by the Wannier–Mott model)", "energy_of_the_lowest_direct_exciton_by_G₀W₀_and_the_Wannier–Mott_model_in_eV": 0.99, "excess_of_the_least_direct_gap_over_the_band_gap_by_G₀W₀_before_the_exciton_in_eV": 0, "binding_energy_of_the_exciton_that_the_optical_gap_counts_in_eV": "0.01 (by the Wannier–Mott model)", "band_gap_by_G₀W₀_before_the_exciton_in_eV": 1.0, "is_found_to_have_a_dark_or_weak_lowest_exciton_with_no_bright_line_within_0.4_eV_(counted_as_no_if_its_brightness_isn't_calculated)": false}, "notes_on_the_results": {"notes": ["Band gap by G₀W₀: 1.00 eV, direct, at Γ.", "The bands' curvature at r²SCAN's least direct gap suggests an exciton with a radius of 86 Å, too wide for the equation's k-meshes, so the equation wasn't tried. The Wannier–Mott model stands in, with r²SCAN's masses and an electronic permittivity of 9.21 by perturbation theory. It gives a binding energy of 0.01 eV. The exciton's brightness isn't calculated.", "Optical gap: 0.99 eV, with a numerical error of about 0.26 eV. That error's share from the basis isn't measured for this crystal, but is taken as 40% of G₀W₀'s correction for it, and at least 0.25 eV.", "The compact d levels of Cu converge very slowly with the basis in GW, so where they form a band edge, the gap rests on the DFT code's correction for that basis, and may be off by a few tenths of an eV. Spin–orbit coupling narrows r²SCAN's gap by 0.03 eV, which isn't included."], "on_the_method": {"caveats": ["The bands' curvature at r²SCAN's least direct gap suggests an exciton with a radius of 86 Å, too wide for the equation's k-meshes, so the equation wasn't tried. The Wannier–Mott model stands in, with r²SCAN's masses and an electronic permittivity of 9.21 by perturbation theory. It gives a binding energy of 0.01 eV.", "The compact d levels of Cu converge very slowly with the basis in GW, so where they form a band edge, the gap rests on the DFT code's correction for that basis, and may be off by a few tenths of an eV."], "uncertainty_of_the_calculation": {"optical gap": "0.26 eV"}}}, "run_times": {"this_calculation": ["G₀W₀@r²SCAN quasiparticle energies with their ground state (8 atoms, 32 k-points, 429 bands, 100 eV screening cutoff): 3.6 min on 4 vCPUs (Intel Xeon).", "G₀W₀@r²SCAN quasiparticle energies with their ground state (8 atoms, 75 k-points, 429 bands, 100 eV screening cutoff): 2.5 min on 16 vCPUs (AMD EPYC).", "G₀W₀@r²SCAN quasiparticle energies without the basis correction, with their ground state (8 atoms, 75 k-points, 429 bands, 100 eV screening cutoff): 78 s on 4 vCPUs (Intel Xeon).", "G₀W₀@r²SCAN quasiparticle energies with the basis correction, with their ground state (8 atoms, 75 k-points, 267 bands, 100 eV screening cutoff): 74 s on 4 vCPUs (Intel Xeon).", "r²SCAN single point with band energies, 2 runs (8 atoms): 11 s (147 k-points, bands at 11 k-points) and 28 s (245 k-points, bands at 53 k-points) on 4 vCPUs (Intel Xeon).", "r²SCAN DFPT permittivity and Born charges with their ground state (8 atoms, 432 k-points, 3,648-point non-uniform k-mesh for the field's response in a reduced basis): 16 min on 32 vCPUs (AMD EPYC).", "r²SCAN+SOC single point with band energies (8 atoms, 5×5×5 k-mesh, with a search for the band edges over many further k-points): 25 s on 16 vCPUs (AMD EPYC).", "Together these used 9.9 vCPU-hours."]}}